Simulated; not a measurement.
{"formula": "Rb3Co2Cl8", "space_group": "R-3m", "property": "relaxed structure and formation energy", "method": {"name": "r²SCAN+U+rVV10 (U = 2.3 eV on Co)", "program": "dft", "known_error": "On oxides and halides with a U in our tests, it missed measured formation enthalpies by 0.03 eV per atom and volumes by 2% on average. Its competing phases and elements may have used any of our builds. Put on one zero, their energies agreed within 0.13 meV per atom in nine of ten, but about one magnetic run in fifty ended in another state."}, "notes": ["A learned potential took the relaxation's first steps, and DFT finished it. No distortion of lower symmetry was looked for, except any that an order of spins or orbitals brings, so the crystal may be unstable against one.", "The hull is built from a list of measured and predicted phases of these elements, in the same method. Most of those were relaxed by a learned potential and then loosely by DFT, which in a few left the potential's cell as it was.", "The energies of the metals with a U, and of O₂, F₂ and Cl₂, each have a shift that is fitted to measured formation enthalpies.", "A label such as Rb1 counts that element's sites, in the structure's order.", "The formation energy is relative to bcc Rb, Co's fitted energy and Cl₂'s fitted energy.", "Our list of phases has no other structure of this formula, so none was compared.", "r²SCAN+U+rVV10 can choose the wrong magnetic order, or give one to a crystal that really has none."], "caution": "Some of these results are doubtful; see the notes after them.", "structure": {"cell": {"a": 7.008, "c": 26.606}, "sites": [["Rb", "3a", 0, 0, 0], ["Rb", "6c", 0, 0, 0.2062], ["Co", "6c", 0, 0, 0.4082], ["Cl", "6c", 0, 0, 0.3249], ["Cl", "18h", 0.1627, 0.8373, 0.1043]], "relaxed_in": "r²SCAN+U+rVV10 (U = 2.3 eV on Co)", "before_relaxation": {"source": "a calculated one from the Alexandria database", "space_group": "R-3m", "cell": {"a": 7.216, "c": 27.444}, "sites": [["Rb", "3a", 0, 0, 0], ["Rb", "6c", 0, 0, 0.2078], ["Co", "6c", 0, 0, 0.4083], ["Cl", "6c", 0, 0, 0.328], ["Cl", "18h", 0.1664, 0.8336, 0.1023]]}}, "values": {"formation_energy_eV_per_atom": -1.522, "energy_above_hull_meV_per_atom": 46, "band_gap_eV": 0.0, "states_at_fermi_level_per_eV_per_atom": 0.57, "unenhanced_sommerfeld_coefficient_mJ_per_K2_per_mol_of_atoms": 1.33, "density_g_per_cm3": 2.9, "volume_Å3_per_atom": 29.02, "magnetic_order": "antiferromagnetic", "kind_of_order_is_decided_in_this_method": false, "net_moment_μB_per_formula_unit": 0.0, "dimensions_of_bonding": 3, "is_polar": false, "nearest_neighbours_Å": {"Co–Cl": 2.21, "Rb–Cl": 3.16}, "neighbours": {"Rb1": "12 Cl (6 at 3.41 and 6 at 4.05 Å) [distorted RbCl₁₂ icosahedron]", "Rb2": "10 Cl (1 at 3.16, 3 at 3.35 and 6 at 3.56 Å)", "Co": "4 Cl at 2.21 Å [CoCl₄ tetrahedron]", "Cl1": "1 Co at 2.21 Å and 4 Rb (1 at 3.16 and 3 at 4.05 Å)", "Cl2": "1 Co at 2.21 Å and 4 Rb (1 at 3.35, 1 at 3.41 and 2 at 3.56 Å)"}, "lowest_mixture_of_other_formulas": [{"formula": "RbCoCl3", "space_group": "P6_3/mmc", "share_of_atoms": 0.673, "formation_energy_eV_per_atom": -1.568, "structure_is_from": "the Materials Project"}, {"formula": "Rb3CoCl5", "space_group": "I4/mcm", "share_of_atoms": 0.173, "formation_energy_eV_per_atom": -1.879, "structure_is_from": "the Materials Project"}, {"formula": "RbCl3", "space_group": "Pnma", "share_of_atoms": 0.154, "formation_energy_eV_per_atom": -1.216, "structure_is_by_analogy": true}], "energy_above_that_mixture_meV_per_atom": 46}, "notes_on_the_results": {"notes": ["The states at the Fermi level are averaged over about 0.1 eV. Its bands overlap so little that this average may be what gives it most of them, so they and the Sommerfeld coefficient are only rough.", "The relaxed crystal is itself among the listed phases, one from Alexandria.", "The magnetic order is undecided, since the lowest states are too close to rank with confidence.", "In its magnetic order, a distortion strains the crystal by up to 0.7% and shifts atoms by up to 0.04 Å, which is averaged out in the structure that is given.", "Occupations of the d shells' natural orbitals, out of 1 for each spin, with U = 2.3 eV on Co: Co, majority 1.00 × 5 and minority 0.99, 0.71, 0.19, 0.16 × 2.", "The electrons with a U may settle in several states, and this is the lowest that a search found in this cell.", "Any gap is under 0.05 eV, as the valence and conduction bands touch or nearly do. They are at most 0.01 eV apart.", "The crystal comes out as a metal with its U, which suits insulators: a U favours moments, and an order of charges or orbitals that would open a gap can be missed."]}, "run_times": {"relaxation_and_ground_state": ["The learned potential PET-OMat, first guess at the structure, which DFT may not use (13 atoms): 16 s on 4 vCPUs (AMD EPYC).", "r²SCAN+U+rVV10 single point (13 atoms, 25 k-points, spin-polarised): 83 s on 4 vCPUs (Intel Xeon).", "r²SCAN+U+rVV10 single point, 2 runs (26 atoms, spin-polarised, light settings): 10 min (48 k-points) and 18 min (50 k-points) on 16 vCPUs (Intel Xeon).", "r²SCAN+U+rVV10 search for the lowest filling of the orbitals, 3 runs (13 atoms, spin-polarised, light settings): from 6.5 min (2×2×2 k-mesh) to 12 min (12 k-points) on 4 vCPUs (Intel Xeon), summing to 28 min.", "r²SCAN+U+rVV10 search for the lowest filling of the orbitals (26 atoms, 8 k-points, spin-polarised, light settings): 62 s on 16 vCPUs (AMD EPYC).", "r²SCAN+U+rVV10 single point, 7 runs (13 atoms): from 19 s (24 k-points, spin-polarised) to 49 s (25 k-points, spin-polarised) on 4 vCPUs (Intel Xeon), summing to 3.3 min.", "r²SCAN+U+rVV10 single point, 19 runs (spin-polarised): from 6 s (26 atoms, 8 k-points, light settings) to 90 s (26 atoms, 50 k-points, light settings) on 16 vCPUs, summing to 8.7 min.", "r²SCAN+U+rVV10 relaxation, 7 runs (spin-polarised): from 19 s (13 atoms, 240 k-points, 2 steps) to 2.4 min (26 atoms, 120 k-points, 9 steps) on 16 vCPUs, summing to 7.3 min.", "r²SCAN+U+rVV10 single point with band energies (26 atoms, 120 k-points, bands at 200 k-points, spin-polarised): 1.7 min on 16 vCPUs (AMD EPYC).", "Together these used 15 vCPU-hours."]}}